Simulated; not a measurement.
{"formula": "Cs2GaH3P4O14", "space_group": "P2_1/c", "property": "band gap under pressure", "method": {"name": "r²SCAN, from cells of slightly less and more volume with the shape and atoms relaxed, at 0 K", "program": "dft", "known_error": "In our tests of r²SCAN on nine mostly stiff crystals without moments, the gap's dE/d ln V was on average 1.0 eV from the measured one and its dE/dP 7 meV per GPa, though a soft crystal's error per GPa can be many times that."}, "notes": ["The remaining notes are on the crystal's structure and ground state.", "The gap in r²SCAN is typically 20 to 30% too narrow, by our tests."], "structure": {"cell": {"a": 5.089, "b": 7.976, "c": 17.003, "beta": 100.11}, "sites": [["Cs", "4e", 0.0214, 0.0936, 0.6356], ["Ga", "2a", 0, 0, 0], ["H", "2d", 0.5, 0, 0.5], ["H", "4e", 0.3443, 0.6869, 0.2321], ["P", "4e", 0.3364, 0.5671, 0.6746], ["P", "4e", 0.4683, 0.2241, 0.958], ["O", "4e", 0.1254, 0.0213, 0.1159], ["O", "4e", 0.2085, 0.7273, 0.7064], ["O", "4e", 0.2, 0.2055, 0.9841], ["O", "4e", 0.3032, 0.6409, 0.4864], ["O", "4e", 0.4382, 0.1395, 0.8714], ["O", "4e", 0.4726, 0.0374, 0.2424], ["O", "4e", 0.474, 0.5899, 0.0545]], "relaxed_in": "r²SCAN", "starting_structure": "a measured one from the Crystallography Open Database"}, "values": {"gap_slope_with_pressure_meV_per_GPa": 155, "gap_slope_with_log_volume_eV": -4.47, "least_direct_gap_slope_with_log_volume_eV": -4.47, "hydrostatic_bulk_modulus_GPa": 28.8}, "ground_state": {"method": "r²SCAN", "program": "dft", "energy_above_hull_meV_per_atom": 0, "band_gap_eV": 5.93, "magnetic_order": "none"}, "notes_on_the_results": {"notes": ["With 2% less and more volume (steps of 0.02 in ln V), and the shape and atoms relaxed, the pressure changes by +0.62 and −0.54 GPa, which is a bulk modulus of 28.8 GPa. Each 1% of volume changes a by 0.24%, b by 0.20% and c by 0.58%, and the angles too.", "The r²SCAN gap changes by +87 meV when squeezed and by −91 meV when stretched, so dE/d ln V is −4.47 eV and dE/dP is 155.0 meV per GPa.", "The gap stays direct, so the least direct gap has nearly the same slope."]}, "run_times": {"this_property": ["r²SCAN relaxation in a fixed cell, 7 runs (48 atoms, 64 k-points): from 24 s (4 steps) to 3.1 min (7 steps) on 16 vCPUs, summing to 8.4 min.", "r²SCAN single point with band energies, 3 runs (48 atoms, 16 k-points, bands at 42 k-points): 13 to 32 s each on 16 vCPUs, summing to 76 s.", "Together these used 2.6 vCPU-hours."]}}